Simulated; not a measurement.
{"formula": "TbNi4Si", "space_group": "Cmmm", "property": "phonon spectrum", "method": {"name": "harmonic phonons by finite displacements in r²SCAN", "program": "Our DFT code for the forces and phonopy 4.13 for the interpolation, with our own scripts for the force constants and sums", "known_error": "In our tests on crystals that r²SCAN makes metals without moments, the entropy at 298 K was typically 2% from the measured one and at worst 13% too low (13 crystals), the highest optical frequency at Γ, without any longitudinal shift, typically 4% and at worst 14% (14), and the zone's boundary wasn't tested."}, "notes": ["The force constants are from frozen waves at 12 distinct wavevectors, on a superlattice that is at least 12 Å across.", "The electrons are smeared by 0.15 eV, which weakens any anomaly that comes from the Fermi surface.", "The sums over the modes are given whether or not the crystal survives to each temperature, and leave out anharmonicity, thermal expansion and the electrons' part.", "The sums also lack the part of the 4f electrons that are held in the core.", "The k-points can move a metal's low modes far: in our tests a denser mesh raised one by half in one metal, and made a large imaginary one real in another.", "An instability that the Fermi surface causes between the calculated wavevectors could be missed, as could a weak one to a uniform strain.", "The Debye temperature is that of a Debye spectrum with the same mean frequency, and can lie far from the usual one, which rests on the sound waves.", "The dispersion's lines are in the reciprocal axes of the conventional cell, and run from Γ up to the wave that doubles the primitive cell. A point with * is interpolated, which is least sure for the lowest branches, and can make a real mode imaginary.", "Wavevectors q are in the reciprocal axes of the conventional cell. After ≡ comes the shortest equivalent one.", "Our tests of these vibrations against measurement had no crystal with a partly filled 4f shell in the core.", "The remaining notes are on the crystal's structure and ground state.", "Tb is calculated as trivalent, with its 4f electrons held in the core, so their moment and levels are left out. Its PAW file is pslibrary's, regenerated with an added f projector that was set by agreement with VASP."], "structure": {"cell": {"a": 5.024, "b": 8.106, "c": 3.917}, "sites": [["Tb", "2a", 0, 0, 0], ["Ni", "4f", 0.25, 0.25, 0.5], ["Ni", "4i", 0, 0.3412, 0], ["Si", "2c", 0.5, 0, 0.5]], "relaxed_in": "r²SCAN", "starting_structure": "a calculated one from the Materials Project"}, "values": {"has_imaginary_modes": false, "highest_frequency_cm-1": 402, "optical_frequencies_at_gamma_cm-1": [93, 124, 132, 154, 164, 164, 210, 217, 223, 238, 245, 257, 281, 379, 385], "frequencies_at_zone_boundary_cm-1": {"q = (1, 0, 1/2) ≡ (0, 1, 1/2)": [71, 93, 107, 129, 146, 148, 155, 183, 201, 206, 208, 221, 235, 241, 250, 308, 356, 387], "q = (1/2, 1/2, 0)": [77, 90, 114, 121, 131, 135, 153, 162, 163, 164, 217, 223, 247, 255, 275, 280, 371, 380], "q = (1, 0, 0) ≡ (0, 1, 0)": [78, 79, 99, 111, 111, 151, 153, 169, 179, 197, 221, 222, 243, 248, 271, 295, 370, 374], "q = (0, 0, 1/2)": [84, 99, 99, 109, 118, 122, 169, 187, 192, 194, 201, 219, 235, 246, 250, 269, 359, 402], "q = (1/2, 1/2, 1/2)": [90, 92, 120, 129, 142, 143, 147, 176, 190, 199, 203, 213, 241, 243, 262, 282, 359, 394]}, "dispersion_cm-1": {"(ζ, 0, 0)": {"ζ = 0": [0, 0, 0, 93, 124, 132, 154, 163, 164, 210, 217, 223, 238, 245, 257, 281, 379, 385], "ζ = 1/4*": [42, 52, 83, 101, 120, 140, 154, 154, 173, 199, 213, 219, 237, 254, 264, 282, 377, 384], "ζ = 1/2": [76, 76, 118, 126, 133, 146, 147, 157, 161, 181, 213, 229, 239, 246, 280, 281, 372, 381], "ζ = 3/4*": [79, 93, 96, 125, 127, 143, 152, 169, 173, 179, 219, 235, 243, 243, 272, 290, 369, 376], "ζ = 1": [78, 79, 99, 111, 111, 151, 153, 169, 179, 197, 221, 222, 243, 248, 271, 295, 370, 374]}, "(0, ζ, 0)": {"ζ = 0": [0, 0, 0, 93, 124, 132, 154, 163, 164, 210, 217, 223, 238, 245, 257, 281, 379, 385], "ζ = 1/4*": [27, 28, 57, 95, 125, 127, 153, 163, 167, 213, 217, 223, 233, 242, 268, 279, 378, 384], "ζ = 1/2": [51, 53, 101, 103, 117, 129, 151, 163, 171, 217, 220, 220, 222, 252, 272, 281, 376, 381], "ζ = 3/4*": [69, 72, 106, 107, 113, 145, 151, 170, 170, 203, 222, 222, 230, 261, 265, 291, 372, 376], "ζ = 1": [78, 79, 99, 111, 111, 151, 153, 169, 179, 197, 221, 222, 243, 248, 271, 295, 370, 374]}, "(0, 0, ζ)": {"ζ = 0": [0, 0, 0, 93, 124, 132, 154, 163, 164, 210, 217, 223, 238, 245, 257, 281, 379, 385], "ζ = 1/8*": [29, 35, 58, 104, 124, 132, 148, 165, 168, 205, 215, 227, 234, 240, 260, 280, 382, 383], "ζ = 1/4*": [56, 67, 85, 122, 130, 133, 145, 171, 179, 197, 209, 218, 232, 236, 264, 277, 374, 391], "ζ = 3/8*": [76, 90, 95, 116, 120, 126, 170, 180, 189, 200, 204, 210, 224, 243, 261, 272, 364, 399], "ζ = 1/2": [84, 99, 99, 109, 118, 122, 169, 187, 192, 194, 201, 219, 235, 246, 250, 269, 359, 402]}}, "density_of_states": {"bin_width_cm-1": 25, "percent_of_modes": [0, 1, 3, 10, 8, 15, 9, 9, 12, 10, 8, 5, 0, 0, 4, 7, 0]}, "mean_frequency_cm-1": 198, "mean_frequency_by_element_cm-1": {"Tb": 105, "Ni": 195, "Si": 304}, "debye_temperature_of_the_mean_frequency_K": 380, "widest_gap_cm-1": 48, "branch_groups": [{"branches": 16, "range_cm-1": [0, 308], "kinetic_energy_percent": {"Ni": 72, "Tb": 19}}, {"branches": 2, "range_cm-1": [356, 402], "kinetic_energy_percent": {"Si": 76, "Ni": 24}}], "zero_point_energy_meV_per_atom": 36.9, "vibrational_free_energy_meV_per_atom": {"50 K": 37, "100 K": 34, "200 K": 18, "298 K": -8, "600 K": -130, "1000 K": -350}, "vibrational_entropy_J_per_K_mol_atoms": {"50 K": 2.2, "100 K": 8.7, "200 K": 20.9, "298 K": 29.7, "600 K": 46.3, "1000 K": 58.9}, "isochoric_heat_capacity_J_per_K_mol_atoms": {"50 K": 5.4, "100 K": 13.8, "200 K": 20.8, "298 K": 22.9, "600 K": 24.4, "1000 K": 24.7}, "isochoric_specific_heat_at_298_K_J_per_g_K": 0.325, "mean_on_site_force_constant_N_per_m": {"Tb": 116, "Ni": 147, "Si": 164}, "rms_displacement_along_one_axis_at_298_K_Å": {"Tb": 0.075, "Ni": 0.073, "Si": 0.07}, "rms_displacement_along_one_axis_at_0_K_Å": {"Tb": 0.033, "Ni": 0.041, "Si": 0.047}, "rms_displacement_by_axis_at_298_K_Å": {"Tb": {"a": 0.069, "b": 0.073, "c": 0.083}, "Ni": {"a": 0.077, "b": 0.077, "c": 0.065}, "Si": {"a": 0.079, "b": 0.066, "c": 0.064}}}, "ground_state": {"method": "r²SCAN", "program": "our DFT code", "energy_above_hull_meV_per_atom": 0, "magnetic_order_without_4f_moments": "none"}, "notes_on_the_results": {"notes": ["The zone's boundary is listed only where a wave doubles the cell. The softest mode there has 51% of its kinetic energy on Tb and 49% on Ni, and moves the atoms mostly along a."]}, "run_times": {"this_property": ["Our DFT code, r²SCAN single point (6 atoms, 1,440 k-points): 55 s on 4 vCPUs (Intel Xeon).", "Our DFT code, r²SCAN single point, 63 runs: from 32 s (6 atoms, 1,440 k-points) to 5.7 min (24 atoms, 360 k-points) on 16 vCPUs, summing to 2.7 h.", "phonopy, phonon spectrum and thermal properties from given force constants (6 atoms): 1 s on 4 vCPUs (Intel Xeon).", "phonopy, phonon density of states from given force constants (6 atoms): 1 s on 4 vCPUs (Intel Xeon).", "phonopy, phonon dispersion from given force constants (6 atoms): 1 s on 4 vCPUs (Intel Xeon).", "Together these used 44 vCPU-hours."]}}